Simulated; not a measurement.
{"material": "Fm-3m Fe₃Si(111) on P6/mmm ScB₂(0001)", "family": "joints between two conductors", "design": {"substrate": "ScB2", "film": "Fe3Si", "fit": 1}, "method": "One abrupt interface between two stoichiometric slabs in vacuum, at 0 K, with the film strained to the substrate. Indices are on the axes of each space group's standard setting. Each crystal was relaxed beforehand in r²SCAN+rVV10 in VASP. The learned potential PET-MAD ranked its faces and endings, and with D3 chose the arrangement, and but for magnetic metals and some other magnets set the film's thinning and inner displacements and each slab's far face, which DFT holds as they are. r²SCAN+rVV10 in our DFT code (PAW, 480 eV, dipole correction) relaxed up to 6 Å on each side of the interface, and the same atoms of each slab alone, for up to three pairs of endings. The values are those of the pair with the highest work of separation less the cost of its two cuts, which is the potential's less what the bare slabs gain in DFT.", "check_against_measurements": {"summary": "The works were compared with published values for 30 pairs. The 6 pairs of solid elements, whose values rest on estimated surface energies, were 0.27 J/m² off (root mean square), but the 24 of a metal on a carbide, nitride or boride, mostly measured as liquid drops and then raised by 28% (the median by which the solid metals' calculated surface energies exceed their liquids' measured surface tensions), were 1.3 J/m² too high on average, and their differences hardly beat predicting none (1.15 against 1.26 J/m²). The work functions of 41 faces, nearly all of elements, were 0.31 eV off, and 0.11 eV too low on average. Works between other compounds, and the distance, are unchecked. About a fifth of the library was added after this comparison: most of its magnets, ordered alloys and semimetals, every crystal of over 24 atoms, and those with Pr, Nd or a noble gas.", "properties": {"work of separation": {"bar": "missed, with an error in a change of 1.18 J/m², against a bar of 0.45 and 1.44 for predicting no change", "least_change_taken_as_resolved": "1.45 J/m²"}, "contact potential": {"bar": "missed, with an error in a change of 0.41 eV, against a bar of 0.30 and 0.82 for predicting no change", "least_change_taken_as_resolved": "0.45 eV"}}}, "warnings": ["r²SCAN often makes a magnetic metal's moments too large, as it may Fe₃Si's.", "Nothing tests how far the two crystals would react in time, or whether this interface could be grown. Other faces, endings or oxygen contents can give very different values."], "substrate": {"formula": "ScB2", "space_group": "P6/mmm", "lattice_lengths_A": [3.143, 3.143, 3.53], "face": "(0001)", "cells_in_the_ending": 1, "outer_planes_before_relaxing": "B₂, Sc at 1.8 Å", "on_the_relaxed_bare_face": "each element's outermost atom lies at a depth of 0.0 Å for B and 1.6 Å for Sc", "bare_work_function_eV": 5.66}, "film": {"formula": "Fe3Si", "space_group": "Fm-3m", "lattice_lengths_A": [5.609, 5.609, 5.609], "face": "(111)", "cells_in_the_ending": 1, "outer_planes_before_relaxing": "Fe, Fe at 0.8 Å, Fe at 1.6 Å, Si at 2.4 Å", "on_the_relaxed_bare_face": "each element's outermost atom lies at a depth of 0.0 Å for Fe and 2.4 Å for Si", "note": "The lattice lengths are the unstrained crystal's, and the bare levels the strained film's.", "bare_work_function_eV": 3.77}, "fit": "4 cells of Fe₃Si(111) on 7 of ScB₂(0001), with [1-10] along [5-4-10], in 59.9 Å² and 148 atoms; the film is strained by +4.9% and +4.9% in the plane and −5.3% along its normal", "values": {"work_of_separation_J_per_m2": 5.46, "shortest_distance_across_A": 1.87, "contact_potential_eV": -1.89}, "standard_errors": {}, "definitions": {"work_of_separation_J_per_m2": "The energy to part the interface into two relaxed slabs, with the film still strained.", "shortest_distance_across_A": "The shortest distance between an atom of the substrate and one of the film.", "contact_potential_eV": "The film's work function less the substrate's, on the bare faces that join."}, "search": ["the learned potential PET-MAD, with D3's dispersion, relaxed 48 placings of 6 pairs of endings, and has a work of separation of 5.83 J/m² for this one", "ScB₂ ends, before relaxing and in one cell of its face, in B₂, Sc at 1.8 Å", "Fe₃Si ends, before relaxing and in one cell of its face, in Fe, Fe at 0.8 Å, Fe at 1.6 Å, Si at 2.4 Å", "the potential has no spin, and was given Cr in place of Fe", "in the search, magnetic Fe₃Si kept its bulk's structure throughout"], "other_endings": ["in the same DFT with Fe₃Si ending in Fe, Fe at 0.8 Å, Si at 1.6 Å, Fe at 2.4 Å, which ranks 0.41 J/m² behind: contact potential −1.53 eV and work of separation 5.18 J/m², with a bare work function of 4.14 eV for Fe₃Si and Fe–B nearest across (its joined cell's furthest atom, of Fe, moved 0.86 Å)"], "bonding": "shortest distance across 1.87 Å (Fe–B, the film's atom first); contacts within 1.17 times their covalent radii and 0.7 Å of both atoms' shortest: Fe–B 60.1 per nm² at 1.87–2.51 Å", "magnetism": ["bulk Fe₃Si is ferromagnetic, with 2.1 to 2.6 µB on Fe and 6.5 µB for each formula unit, which came lowest from 10 collinear starts in VASP's r²SCAN before it was relaxed, by 89 meV for each magnetic atom; longer and non-collinear orders weren't tried, and the real crystal's may differ", "in our DFT code's spheres, which differ from VASP's, its magnetic atoms nearest the interface have 2.0 to 2.9 µB on Fe, against 2.8 to 3.1 µB on Fe at the bare face; inside the slab they have 2.2 to 2.3 µB on Fe", "with spins started as in the bulk, the joined cell has 116.0 µB, and its parts 118.8"], "moments_of_the_structures_atoms_bohr_magnetons": [-0.09, -0.0, 0.0, 0.0, -0.0, -0.0, -0.01, 0.0, 0.0, -0.05, 0.02, 0.02, 0.09, -0.0, 0.0, -0.0, 0.0, 0.0, -0.01, -0.0, 0.0, -0.03, 0.0, 0.01, 0.01, -0.0, 0.0, 0.0, -0.0, 0.0, -0.0, -0.0, 0.0, -0.0, 0.04, 0.01, -0.09, 0.0, -0.0, 0.01, 0.0, 0.0, -0.0, 0.0, -0.0, 0.01, 0.01, 0.0, -0.09, 0.0, 0.0, 0.0, 0.0, -0.0, -0.01, 0.0, 0.0, -0.03, 0.01, 0.02, 0.09, -0.0, -0.0, -0.0, 0.0, -0.0, -0.0, -0.0, 0.0, -0.0, -0.01, 0.01, 0.09, -0.0, -0.0, -0.0, -0.0, -0.0, -0.0, -0.0, 0.0, -0.03, -0.0, 0.02, -0.09, 2.34, 2.74, 2.38, -0.08, 2.33, 2.71, 2.3, -0.07, 2.4, 2.75, 2.14, -0.08, 2.58, 2.92, 2.34, -0.09, 2.35, 2.73, 2.38, -0.08, 2.34, 2.7, 2.34, -0.07, 2.11, 2.8, 2.49, -0.05, 2.68, 2.49, 1.98, -0.09, 2.35, 2.73, 2.39, -0.08, 2.35, 2.71, 2.29, -0.07, 2.53, 2.76, 2.53, -0.08, 2.69, 2.52, 2.28, -0.09, 2.35, 2.73, 2.37, -0.08, 2.35, 2.71, 2.23, -0.07, 2.34, 2.67, 2.69, -0.08, 2.75, 2.5, 2.35], "structure": {"cell_A": [[-1.572, 8.167, 0.0], [-6.287, -5.444, 0.0], [0.0, 0.0, 38.4]], "symbols": "Sc B B Sc B B Sc B B Sc B B Sc B B Sc B B Sc B B Sc B B Sc B B Sc B B Sc B B Sc B B Sc B B Sc B B Sc B B Sc B B Sc B B Sc B B Sc B B Sc B B Sc B B Sc B B Sc B B Sc B B Sc B B Sc B B Sc B B Sc B B Si Fe Fe Fe Si Fe Fe Fe Si Fe Fe Fe Si Fe Fe Fe Si Fe Fe Fe Si Fe Fe Fe Si Fe Fe Fe Si Fe Fe Fe Si Fe Fe Fe Si Fe Fe Fe Si Fe Fe Fe Si Fe Fe Fe Si Fe Fe Fe Si Fe Fe Fe Si Fe Fe Fe Si Fe Fe Fe", "substrate_atoms": 84, "positions_from_the_learned_potential_A": [[-4.72, -2.72, 6.55], [-4.72, -0.91, 8.26], [-3.15, -1.82, 8.26], [-4.72, -2.72, 10.05], [-4.71, -0.91, 11.8], [-3.14, -1.81, 11.8], [-4.71, -2.72, 13.56], [-4.72, -0.9, 15.32], [-3.13, -1.82, 15.3], [-4.73, -2.73, 17.02], [-4.72, -0.96, 18.96], [-3.15, -1.82, 18.59], [-6.29, 0.0, 6.55], [-6.29, 1.81, 8.26], [-4.72, 0.91, 8.26], [-6.29, 0.0, 10.05], [-6.29, 1.81, 11.8], [-4.71, 0.91, 11.8], [-6.29, -0.0, 13.56], [-6.3, 1.81, 15.33], [-4.72, 0.9, 15.32], [-6.29, 0.02, 17.15], [-6.19, 1.87, 18.98], [-4.74, 0.88, 18.82], [-3.15, 0.0, 6.55], [-3.15, 1.81, 8.26], [-1.57, 0.91, 8.26], [-3.14, 0.0, 10.05], [-3.14, 1.81, 11.8], [-1.57, 0.91, 11.8], [-3.14, -0.0, 13.56], [-3.15, 1.81, 15.31], [-1.56, 0.9, 15.33], [-3.14, -0.01, 17.08], [-3.15, 1.82, 18.54], [-1.6, 0.89, 19.13], [-4.72, 2.73, 6.55], [-4.72, 4.54, 8.26], [-3.15, 3.63, 8.26], [-4.72, 2.72, 10.05], [-4.71, 4.54, 11.8], [-3.14, 3.63, 11.8], [-4.71, 2.72, 13.56], [-4.7, 4.54, 15.31], [-3.14, 3.63, 15.32], [-4.74, 2.74, 17.06], [-4.72, 4.57, 18.61], [-3.23, 3.6, 18.91], [-0.01, 0.0, 6.55], [-6.29, -3.63, 8.26], [-6.29, 3.63, 8.26], [-0.0, 0.0, 10.05], [-6.29, -3.63, 11.8], [-6.29, 3.63, 11.8], [0.0, 0.0, 13.56], [-6.29, -3.65, 15.32], [-6.3, 3.62, 15.32], [-0.01, 0.01, 17.23], [-6.28, -3.55, 19.06], [-6.2, 3.77, 18.95], [-1.58, 2.73, 6.55], [-1.58, 4.54, 8.26], [-6.29, -1.82, 8.26], [-1.57, 2.72, 10.05], [-1.57, 4.54, 11.8], [-6.29, -1.81, 11.8], [-1.57, 2.72, 13.56], [-1.57, 4.54, 15.32], [-6.29, -1.81, 15.3], [-1.56, 2.71, 17.06], [-1.66, 4.48, 18.86], [-6.27, -1.86, 18.6], [-3.15, 5.45, 6.55], [-1.58, -0.91, 8.26], [-1.57, 6.35, 8.26], [-3.14, 5.45, 10.05], [-1.57, -0.91, 11.8], [-1.57, 6.35, 11.8], [-3.14, 5.44, 13.56], [-1.56, -0.91, 15.33], [-1.57, 6.36, 15.34], [-3.09, 5.46, 17.12], [-1.57, -0.95, 19.05], [-1.46, 6.32, 19.22], [-4.27, 5.64, 31.85], [-4.27, -0.71, 31.08], [-5.06, -2.98, 30.32], [-4.27, 5.64, 29.55], [-4.27, -0.71, 28.78], [-5.06, -2.98, 28.02], [-4.27, 5.64, 27.25], [-4.27, -0.71, 26.49], [-5.06, -2.98, 25.72], [-4.27, 5.64, 24.95], [-4.27, -0.71, 24.19], [-5.06, -2.98, 23.42], [-4.27, 5.64, 22.65], [-4.27, -0.71, 21.89], [-5.06, -2.98, 21.12], [-4.27, 5.64, 20.36], [-3.49, 1.56, 31.85], [-5.06, 3.37, 31.08], [-5.85, 1.11, 30.32], [-3.49, 1.56, 29.55], [-5.06, 3.37, 28.78], [-5.85, 1.11, 28.02], [-3.49, 1.56, 27.25], [-5.06, 3.37, 26.49], [-5.85, 1.11, 25.72], [-3.49, 1.56, 24.95], [-5.06, 3.37, 24.19], [-5.85, 1.11, 23.42], [-3.49, 1.56, 22.65], [-5.06, 3.37, 21.89], [-5.85, 1.11, 21.12], [-3.49, 1.56, 20.36], [-7.42, 2.92, 31.85], [-1.13, 2.01, 31.08], [-1.92, -0.26, 30.32], [-7.42, 2.92, 29.55], [-1.13, 2.01, 28.78], [-1.92, -0.26, 28.02], [-7.42, 2.92, 27.25], [-1.13, 2.01, 26.49], [-1.92, -0.26, 25.72], [-7.42, 2.92, 24.95], [-1.13, 2.01, 24.19], [-1.92, -0.26, 23.42], [-7.42, 2.92, 22.65], [-1.13, 2.01, 21.89], [-1.92, -0.26, 21.12], [-7.42, 2.92, 20.36], [-6.63, -1.16, 31.85], [-1.92, 6.1, 31.08], [-2.7, 3.83, 30.32], [-6.63, -1.16, 29.55], [-1.92, 6.1, 28.78], [-2.7, 3.83, 28.02], [-6.63, -1.16, 27.25], [-1.92, 6.1, 26.49], [-2.7, 3.83, 25.72], [-6.63, -1.16, 24.95], [-1.92, 6.1, 24.19], [-2.7, 3.83, 23.42], [-6.63, -1.16, 22.65], [-1.92, 6.1, 21.89], [-2.7, 3.83, 21.12], [-6.63, -1.16, 20.36]], "relaxed_positions_A": [[-4.72, -2.72, 6.55], [-4.72, -0.91, 8.26], [-3.15, -1.82, 8.26], [-4.72, -2.72, 10.05], [-4.71, -0.91, 11.8], [-3.14, -1.81, 11.8], [-4.71, -2.72, 13.56], [-4.72, -0.91, 15.32], [-3.15, -1.81, 15.32], [-4.72, -2.72, 17.14], [-4.73, -0.91, 18.93], [-3.15, -1.8, 18.88], [-6.29, 0.0, 6.55], [-6.29, 1.81, 8.26], [-4.72, 0.91, 8.26], [-6.29, 0.0, 10.05], [-6.29, 1.81, 11.8], [-4.71, 0.91, 11.8], [-6.29, 0.0, 13.56], [-6.29, 1.81, 15.31], [-4.71, 0.91, 15.31], [-6.27, -0.01, 17.08], [-6.27, 1.8, 18.77], [-4.7, 0.91, 18.89], [-3.15, 0.0, 6.55], [-3.15, 1.81, 8.26], [-1.57, 0.91, 8.26], [-3.14, 0.0, 10.05], [-3.14, 1.81, 11.8], [-1.57, 0.91, 11.8], [-3.14, 0.0, 13.56], [-3.14, 1.81, 15.31], [-1.57, 0.91, 15.31], [-3.15, -0.02, 17.09], [-3.15, 1.82, 18.49], [-1.58, 0.91, 18.9], [-4.72, 2.73, 6.55], [-4.72, 4.54, 8.26], [-3.15, 3.63, 8.26], [-4.72, 2.72, 10.05], [-4.71, 4.54, 11.8], [-3.14, 3.63, 11.8], [-4.71, 2.72, 13.56], [-4.72, 4.54, 15.32], [-3.14, 3.63, 15.31], [-4.73, 2.74, 17.08], [-4.72, 4.56, 18.92], [-3.15, 3.6, 18.87], [-0.01, 0.0, 6.55], [-6.29, -3.63, 8.26], [-6.29, 3.63, 8.26], [-0.0, 0.0, 10.05], [-6.29, -3.63, 11.8], [-6.29, 3.63, 11.8], [0.0, 0.0, 13.56], [-6.28, -3.63, 15.32], [-6.29, 3.63, 15.32], [0.0, 0.02, 17.09], [-6.29, -3.64, 18.91], [-6.27, 3.63, 18.87], [-1.58, 2.73, 6.55], [-1.58, 4.54, 8.26], [-6.29, -1.82, 8.26], [-1.57, 2.72, 10.05], [-1.57, 4.54, 11.8], [-6.29, -1.81, 11.8], [-1.57, 2.72, 13.56], [-1.57, 4.54, 15.31], [-6.28, -1.82, 15.31], [-1.55, 2.72, 17.08], [-1.59, 4.55, 18.68], [-6.3, -1.83, 18.83], [-3.15, 5.45, 6.55], [-1.58, -0.91, 8.26], [-1.57, 6.35, 8.26], [-3.14, 5.45, 10.05], [-1.57, -0.91, 11.8], [-1.57, 6.35, 11.8], [-3.14, 5.44, 13.56], [-1.57, -0.91, 15.31], [-1.57, 6.35, 15.31], [-3.16, 5.44, 17.07], [-1.56, -0.9, 18.76], [-1.57, 6.34, 18.69], [-4.11, 5.61, 31.68], [-4.11, -0.74, 30.91], [-4.9, -3.01, 30.14], [-4.11, 5.61, 29.38], [-4.11, -0.74, 28.61], [-4.9, -3.01, 27.85], [-4.11, 5.61, 27.08], [-4.11, -0.74, 26.31], [-4.9, -3.01, 25.55], [-4.14, 5.62, 24.66], [-4.11, -0.67, 23.9], [-4.81, -2.9, 23.03], [-4.17, 5.99, 22.32], [-4.38, -0.51, 21.38], [-4.77, -2.75, 20.39], [-3.12, 5.51, 20.08], [-3.33, 1.53, 31.68], [-4.9, 3.35, 30.91], [-5.68, 1.08, 30.14], [-3.33, 1.53, 29.38], [-4.9, 3.35, 28.61], [-5.68, 1.08, 27.85], [-3.33, 1.53, 27.08], [-4.9, 3.35, 26.31], [-5.68, 1.08, 25.55], [-3.3, 1.56, 24.74], [-4.85, 3.36, 23.87], [-5.8, 1.05, 23.1], [-3.43, 1.51, 22.53], [-4.43, 3.89, 21.34], [-5.46, 1.9, 20.82], [-3.11, 1.8, 20.37], [-7.26, 2.89, 31.68], [-0.97, 1.98, 30.91], [-1.76, -0.28, 30.14], [-7.26, 2.89, 29.38], [-0.97, 1.98, 28.61], [-1.76, -0.28, 27.85], [-7.26, 2.89, 27.08], [-0.97, 1.98, 26.31], [-1.76, -0.28, 25.55], [-7.24, 2.87, 24.63], [-0.92, 2.06, 23.94], [-1.64, -0.17, 23.12], [-6.85, 3.12, 22.3], [-0.79, 1.71, 21.52], [-2.15, -0.35, 20.76], [-7.74, 2.62, 20.1], [-6.47, -1.19, 31.68], [-1.76, 6.07, 30.91], [-2.54, 3.8, 30.14], [-6.47, -1.19, 29.38], [-1.76, 6.07, 28.61], [-2.54, 3.8, 27.85], [-6.47, -1.19, 27.08], [-1.76, 6.07, 26.31], [-2.54, 3.8, 25.55], [-6.45, -1.16, 24.7], [-1.82, 5.98, 24.04], [-2.53, 3.84, 22.9], [-6.43, -1.29, 22.35], [-1.61, 6.3, 21.75], [-1.69, 3.64, 20.59], [-6.41, -0.06, 20.1]], "largest_force_eV_per_A": 0.062}, "run_times": ["structure search with the learned potential PET-MAD and D3 (148 atoms): 222 s on 16 vCPUs (AMD EPYC).", "r²SCAN+rVV10 relaxation of a slab in our DFT code, 8 runs (64 to 148 atoms): 81 to 4,106 s each on 16 vCPUs (Intel Xeon).", "r²SCAN+rVV10 single point of a slab in our DFT code, 4 runs (64 to 148 atoms): 102 to 4,315 s each on 60 vCPUs (AMD EPYC, Intel Xeon).", "r²SCAN+rVV10 single point of a slab in our DFT code (84 atoms): 154 s on 16 vCPUs (Intel Xeon)."]}